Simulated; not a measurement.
{"formula": "ZnFeF5·2H2O", "space_group": "Imma", "property": "refractive index and optical absorption", "method": {"name": "r²SCAN+U by independent particles, moved to HSE06's gap, without excitons, local fields, phonons or spin–orbit coupling", "program": "dft", "known_error": "We have no test on magnets, and in our tests on 54 other crystals with direct gaps over 1.2 eV, it missed the refractive index measured below the gap by 3% on average."}, "notes": ["In a magnet one shift for all transitions is crude, and those within an ion's own shell, which colour many such crystals, are missing.", "The onsets share the error of HSE06's gap. In our tests on 44 magnetic insulators of 3d metals, HSE06 missed the measured gap, mostly an edge of absorption, by 0.7 eV on average, and was usually too wide.", "Coordinates of k are in the reciprocal axes of the conventional cell.", "The remaining notes are on the crystal's structure and ground state.", "A measured crystal that otherwise matches it is reported with a distortion to a lower symmetry, which the calculated one lacks.", "In our tests on five chlorides and bromides, the gap in r²SCAN with a U was up to 1.5 eV too narrow. We have tested no fluoride, whose gap may be several eV too narrow.", "r²SCAN+U can choose the wrong magnetic order, or give one to a crystal that really has none."], "structure": {"cell": {"a": 7.489, "b": 10.811, "c": 6.45}, "sites": [["Zn", "4a", 0, 0, 0], ["Fe", "4c", 0.25, 0.25, 0.25], ["O", "8h", 0, 0.0565, 0.7012], ["H", "16j", 0.1044, 0.0836, 0.6239], ["F", "4e", 0, 0.25, 0.3334], ["F", "16j", 0.2058, 0.1233, 0.0451]], "relaxed_in": "r²SCAN+U (U = 2.5 eV on Fe)", "starting_structure": "a measured one from the Crystallography Open Database"}, "values": {"refractive_index_at_long_wavelengths": 1.5, "electronic_permittivity": 2.25, "refractive_index_at_589_nm": 1.51, "refractive_index_at_589_nm_by_polarisation": {"along a": 1.53, "along b": 1.5, "along c": 1.51}, "birefringence_at_long_wavelengths": 0.025, "birefringence_at_589_nm": 0.023, "abbe_number": 48, "onset_of_direct_absorption_at_1_per_μm_eV": 4.87, "onset_above_band_gap_eV": 0.14, "onset_of_direct_absorption_at_10_per_μm_eV": 5.48, "direct_absorption_at_589_nm_per_μm": 0, "efficiency_of_an_ideal_solar_cell_0.5_μm_thick_by_direct_absorption_percent": 0.0}, "ground_state": {"method": "r²SCAN+U", "program": "dft", "energy_above_hull_meV_per_atom": 0, "magnetic_order": "antiferromagnetic"}, "notes_on_the_results": {"notes": ["Every transition is moved up by 1.46 eV, which makes the least direct gap 4.74 eV, as in HSE06. That is also its band gap, to within 0.02 eV.", "The transition across r²SCAN+U's least direct gap, at the zone-boundary point k = (0.5, 0, 0.5), is forbidden or nearly so: its Kane energy 2|p|²/m is under 0.01 eV. No transition at that point up to 3.0 eV higher has a mean Kane energy of 1 eV.", "The polarisations' onsets lie close together: their spread, from where one reaches 1 per μm to where all do, is 0.01 eV.", "Up to 12 eV, the mean ε₂, smoothed, has peaks of 0.50 at 5.6 eV, 1.9 at 6.7 eV, 1.1 at 8.0 eV and 1.1 at 9.6 eV.", "The remaining notes are on the crystal's structure and ground state.", "The crystal's relaxation began in space group Imm2 with 26 atoms in the primitive cell, and ended within 0.03 Å of the higher symmetry of space group Imma."]}, "run_times": {"this_property": ["HSE06 single point with band energies (26 atoms, 3×3×3 k-mesh, bands at 5 k-points, spin-polarised): 76 s on 16 vCPUs (AMD EPYC).", "r²SCAN+U single point with independent-particle optics, 2 runs (26 atoms, 144 k-points, spin-polarised): 68 s (1 k-point for the optics, 47 empty bands) and 12 min (74 empty bands) on 16 vCPUs (AMD EPYC).", "Together these used 3.8 vCPU-hours."]}}